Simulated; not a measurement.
{"formula": "C5H7Cl2N5", "space_group": "Pnma", "property": "Bader charges", "method": {"name": "r²SCAN+rVV10, with Bader's analysis of the density", "program": "our DFT code", "known_error": "In our tests on over 100 crystals, our DFT code's and VASP's mean charges of an element differed by 0.01 e in the median, and by about 0.3 e at most, in perchlorates, where our DFT code's match a calculation with all the electrons."}, "notes": ["Sites are numbered by element in the order of the structure's list, and are given only where an element's atoms differ by 0.05 e or more.", "A Bader charge is not an oxidation state: in a salt it's usually smaller, and in an alloy it also counts how the atoms share the space.", "Our own script averages the atoms' charges, and gives any maximum of the density on a bond between two like atoms of a non-metal or metalloid to those atoms.", "The remaining notes are on the crystal's structure and ground state.", "In a crystal of molecules, the gap in r²SCAN+rVV10 was typically 35 to 45% narrower than by G₀W₀ in our tests."], "structure": {"cell": {"a": 13.359, "b": 6.347, "c": 9.4}, "sites": [["C", "4c", 0.0777, 0.25, 0.2159], ["C", "4c", 0.0808, 0.25, 0.451], ["C", "4c", 0.1281, 0.25, 0.6752], ["C", "4c", 0.1842, 0.25, 0.4568], ["C", "4c", 0.2385, 0.25, 0.3287], ["H", "4c", 0.0414, 0.25, 0.1126], ["H", "4c", 0.1254, 0.25, 0.7898], ["H", "4c", 0.2146, 0.25, 0.112], ["H", "4c", 0.2847, 0.25, 0.6349], ["H", "4c", 0.3719, 0.25, 0.2203], ["H", "4c", 0.3786, 0.25, 0.408], ["H", "4c", 0.4748, 0.25, 0.8772], ["N", "4c", 0.0245, 0.25, 0.3328], ["N", "4c", 0.0481, 0.25, 0.5893], ["N", "4c", 0.1788, 0.25, 0.2116], ["N", "4c", 0.2111, 0.25, 0.5975], ["N", "4c", 0.3363, 0.25, 0.3163], ["Cl", "4c", 0.3031, 0.25, 0.942], ["Cl", "4c", 0.4398, 0.25, 0.6109]], "relaxed_in": "r²SCAN+rVV10", "starting_structure": "a measured one from the Crystallography Open Database"}, "values": {"mean_charges_e": {"C": 1.04, "H": 0.43, "N": -1.34, "Cl": -0.77}, "charges_of_unlike_sites_e": {"C1": 1.21, "C2": 1.07, "C3": 1.14, "C4": 0.54, "C5": 1.25, "H1": 0.18, "H2": 0.24, "H3": 0.52, "H4": 0.55, "H5": 0.51, "H6": 0.51, "H7": 0.54, "N1": -1.31, "N2": -1.34, "N3": -1.36, "N4": -1.35, "N5": -1.34}, "mean_basin_volumes_Å3": {"C": 6.9, "H": 3.2, "N": 14.8, "Cl": 33.9}}, "ground_state": {"method": "r²SCAN+rVV10", "program": "our DFT code", "energy_above_hull_meV_per_atom": 125, "magnetic_order": "none"}, "run_times": {"this_property": ["Our DFT code, r²SCAN+rVV10 single point with Bader charges (76 atoms, 48 k-points): 44 s on 16 vCPUs (Intel Xeon)."]}}